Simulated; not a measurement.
{"formula": "LaNi2Ga3", "space_group": "P6/mmm", "property": "orbital make-up of the electronic states", "method": {"name": "r²SCAN, with Löwdin's projections of the states", "program": "our DFT code", "known_error": "In our tests on 61 crystals, our DFT code and VASP agreed within 0.05 eV on a centre and 1 point on a share nine times in ten, but another choice of orbitals often changes a share by 10 to 60% of itself, and typically moves a centre by 0.1 eV, or by 0.3 for an early metal's d and 0.7 for a metal's p."}, "notes": ["Our DFT code projects the states on free atoms' orbitals, made orthogonal by Löwdin's method, and our own script averages over energy, so counts and shares are approximate.", "A shell's centre is the mean energy of the middle 80% of its filled states, over all its element's atoms, and its marks are the means around their 10% and 90% points. Its count includes its share of the bonds, so a formally empty shell has one too.", "Energies are from the Fermi level, and states are counted down to −12 eV, or −17 for La 5d, Ga 4s and Ga 4p. A shell may have gaps between its marks, so its centre is a mean and needn't be a level. Weight in a distant band can pull a mark far out, and the centre too.", "Densities of states are of both spins, and are converged to about 5%, except beside narrow peaks and in dips. Those at the Fermi level are averaged over about 0.1 eV, so beside a steep edge they take in its tail.", "The rest of the states lies in shells that aren't named, such as most elements' outer s, or in no orbital, as between the atoms. Most metals' empty p shells aren't projected on, so their neighbours' counts and shares take in part of that weight.", "The d shell of La is wide enough to take in part of the neighbours' states, so its weight in the filled states and at the Fermi level can be too high.", "The f shell of La is empty in the free atom, so its count is mixed in from other states, and its weight in the filled states and at the Fermi level depends much on the projection."], "values": {"filled_shells": {"La 5d": {"electrons_per_atom": 2.3, "centre_eV": -2.44, "lower_mark_eV": -6.9, "upper_mark_eV": -0.3}, "La 4f": {"electrons_per_atom": 0.2, "centre_eV": -1.66, "lower_mark_eV": -4.4, "upper_mark_eV": -0.2}, "Ni 3d": {"electrons_per_atom": 8.9, "centre_eV": -1.72, "lower_mark_eV": -2.9, "upper_mark_eV": -0.7}, "Ga 4s": {"electrons_per_atom": 1.1, "centre_eV": -6.86, "lower_mark_eV": -9.7, "upper_mark_eV": -3.2}, "Ga 4p": {"electrons_per_atom": 2.3, "centre_eV": -3.52, "lower_mark_eV": -9.1, "upper_mark_eV": -0.5}}, "states_at_the_fermi_level_per_eV_per_atom": 0.54, "mean_states_per_eV_per_atom_in_ranges_from_the_fermi_level": {"−1.5 to 0 eV": 1.17, "−0.3 to 0 eV": 0.76, "0 to 0.3 eV": 0.45, "0 to 1.5 eV": 0.34}, "shares_at_the_fermi_level_percent": {"Ni 3d": 39, "Ga 4p": 33, "La 5d": 19, "La 4f": 3, "Ga 4s": 2, "the rest": 5}, "states_at_the_fermi_level_per_eV_per_atom_of_its_element": {"La 5d": 0.61, "La 4f": 0.082, "Ni 3d": 0.63, "Ga 4s": 0.024, "Ga 4p": 0.36}}, "structure": {"cell": {"a": 5.323, "c": 4.024}, "sites": [["La", "1a", 0, 0, 0], ["Ni", "2c", "1/3", "2/3", 0], ["Ga", "3g", 0.5, 0, 0.5]], "relaxed_in": "r²SCAN", "starting_structure": "a calculated one from the Alexandria database"}, "ground_state": {"method": "r²SCAN", "program": "our DFT code", "energy_above_hull_meV_per_atom": 44, "magnetic_order": "none"}, "notes_on_the_results": {"notes": ["Within 1.5 eV of the Fermi level the density of states, per eV and atom and averaged over about 0.1 eV, is highest (2.54) at −1.45 eV. It stays above half of that from −1.98 to −0.93 eV, which reaches beyond those 1.5 eV. Within 1.5 eV of the Fermi level it is lowest (0.24) at +0.70 eV.", "The remaining notes are on the crystal's structure and ground state.", "The crystal lies 44 meV per atom above another structure of this formula, one built by analogy with a form of LaNi₂Al₃, in space group Cmcm."]}, "run_times": {"this_property": ["Our DFT code, r²SCAN single point with density of states (6 atoms, 576 k-points, 3,136-point k-mesh for the density of states): 24 s on 4 vCPUs (AMD EPYC)."]}}